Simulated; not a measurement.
{"formula": "MnFe2Ir", "space_group": "P4/mmm", "property": "orbital make-up of the electronic states", "method": {"name": "r²SCAN, with Löwdin's projections of the states", "program": "our DFT code", "known_error": "In our tests on 61 crystals, our DFT code and VASP agreed within 0.05 eV on a centre and 1 point on a share nine times in ten, but another choice of orbitals often changes a share by 10 to 60% of itself, and typically moves a centre by 0.1 eV, or by 0.3 for an early metal's d and 0.7 for a metal's p."}, "notes": ["Our DFT code projects the states on free atoms' orbitals, made orthogonal by Löwdin's method, and our own script averages over energy, so counts and shares are approximate.", "A shell's centre is the mean energy of the middle 80% of its filled states, over all its element's atoms, and its marks are the means around their 10% and 90% points. Its count includes its share of the bonds, so a formally empty shell has one too.", "Energies are from the Fermi level, and states are counted down to −12 eV. A shell may have gaps between its marks, so its centre is a mean and needn't be a level. Weight in a distant band can pull a mark far out, and the centre too.", "Densities of states are of both spins, and are converged to about 5%, except beside narrow peaks and in dips. Those at the Fermi level are averaged over about 0.1 eV, so beside a steep edge they take in its tail.", "The rest of the states lies in shells that aren't named, such as most elements' outer s, or in no orbital, as between the atoms. Most metals' empty p shells aren't projected on, so their neighbours' counts and shares take in part of that weight.", "These states are calculated without spin–orbit coupling, which would split Ir 5d.", "The remaining notes are on the crystal's structure and ground state.", "r²SCAN puts the magnetic metals Cr, Fe and Co too low in energy beside many of their compounds, so one that has been made can seem unstable, most of all where that element is among its competing phases.", "r²SCAN can give a metal moments that are too large, or that the real one lacks, and can choose the wrong order."], "values": {"filled_shells": {"Mn 3d": {"electrons_per_atom": 5.5, "centre_eV": -3.55, "lower_mark_eV": -5.4, "upper_mark_eV": -1.4}, "Fe 3d": {"electrons_per_atom": 6.7, "centre_eV": -2.95, "lower_mark_eV": -5.1, "upper_mark_eV": -0.8}, "Ir 5d": {"electrons_per_atom": 8.2, "centre_eV": -3.44, "lower_mark_eV": -5.6, "upper_mark_eV": -1.2}}, "states_at_the_fermi_level_per_eV_per_atom": 0.47, "mean_states_per_eV_per_atom_in_ranges_from_the_fermi_level": {"−1.5 to 0 eV": 0.93, "−0.3 to 0 eV": 0.5, "0 to 0.3 eV": 0.38, "0 to 1.5 eV": 0.99}, "shares_at_the_fermi_level_percent": {"Fe 3d": 65, "Ir 5d": 13, "Mn 3d": 9, "the rest": 12}, "states_at_the_fermi_level_per_eV_per_atom_of_its_element": {"Mn 3d": 0.17, "Fe 3d": 0.61, "Ir 5d": 0.25}}, "structure": {"cell": {"a": 3.653, "c": 3.851}, "sites": [["Mn", "1a", 0, 0, 0], ["Fe", "2e", 0, 0.5, 0.5], ["Ir", "1c", 0.5, 0.5, 0]], "relaxed_in": "r²SCAN", "starting_structure": "a calculated one from the Alexandria database"}, "ground_state": {"method": "r²SCAN", "program": "our DFT code", "energy_above_hull_meV_per_atom": 51, "magnetic_order": "ferrimagnetic"}, "notes_on_the_results": {"notes": ["Within 1.5 eV of the Fermi level the density of states, per eV and atom and averaged over about 0.1 eV, is highest (1.68) at +1.40 eV. Within 1.5 eV of the Fermi level it is lowest (0.33) at +0.25 eV."]}, "run_times": {"this_property": ["Our DFT code, r²SCAN single point with density of states (4 atoms, 900 k-points, 5,508-point k-mesh for the density of states, spin-polarised): 51 s on 4 vCPUs (AMD EPYC)."]}}